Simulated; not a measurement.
{"formula": "CaBiO3", "space_group": "R3", "property": "surface energy and band edges", "of": {"face": "(1 0 -1 4)", "terminations": ["O, with 2 O at 0.60 Å beneath it as cut", "O, with O at 0.87 Å, O at 1.01 Å and CaBi at 1.28 Å beneath it as cut"]}, "method": {"name": "r²SCAN on a slab", "program": "dft"}, "notes": ["The cut parts a slightly buckled plane of atoms, and a face that ends in the whole plane can have very different values.", "The cut breaks 8.1 Bi–O (2.17 to 2.48 Å) and 8.1 Ca–O (2.30 to 2.45 Å) bonds per nm², for the two new faces together.", "The slab's two sides differ, so its energy and stress are their means, and any pair of numbers is in the order of the terminations.", "The slab is bare and stoichiometric. A learned potential (PET-OMat) chose its cut.", "The values leave out spin–orbit coupling.", "The remaining notes are on the crystal's structure and ground state.", "The gap in r²SCAN is typically 20 to 30% too narrow, by our tests."], "caution": "Some of these results are doubtful; see the notes after them.", "structure": {"cell": {"a": 5.881, "c": 14.836}, "sites": [["Ca", "3a", 0, 0, 0], ["Ca", "3a", 0, 0, 0.2218], ["Bi", "3a", 0, 0, 0.5028], ["Bi", "3a", 0, 0, 0.7159], ["O", "9b", 0.0677, 0.3403, 0.7813], ["O", "9b", 0.0711, 0.6801, 0.2821]], "relaxed_in": "r²SCAN", "starting_structure": "a calculated one from the Open Quantum Materials Database", "slab": {"atoms": 60, "thickness_A": 18.0, "surface_cell": {"a": 5.88, "b": 8.4, "gamma": 90.0}}}, "values": {"mean_surface_energy_J_per_m2": null, "ionisation_energy_eV": null, "electron_affinity_eV": null}, "ground_state": {"method": "r²SCAN", "program": "dft", "energy_above_hull_meV_per_atom": 0, "magnetic_order": "none"}, "notes_on_the_results": {"notes": ["As cut, the slab has an electric field inside, from a polar cut or from charge that passes between its sides, and it wasn't relaxed. Another termination of this face needn't have one. Such a field tilts a slab's levels, and makes its energy depend on its thickness. So its figures are unreliable, and none is given as a value."], "on_the_method": {"known_error": "None applies, since it gives no value."}}, "run_times": {"this_property": ["The learned potential PET-OMat, first guess at the structure, which DFT may not use (10 atoms): 7 s on 4 vCPUs (AMD EPYC).", "The learned potential PET-OMat, screening and relaxations of candidate slabs, 5 runs (at most 128 atoms): from 78 s (1 face) to 8.1 min (15 faces) on 16 vCPUs (AMD EPYC), summing to 16 min.", "r²SCAN single point, 27 runs: from 12 s (20 atoms, 72 k-points) to 9.2 min (100 atoms, 60 k-points, cell with vacuum) on 16 vCPUs (AMD EPYC), summing to 56 min.", "r²SCAN single point, 8 runs: from 12 s (10 atoms, 96 k-points) to 33 s (20 atoms, 40 k-points) on 4 vCPUs, summing to 2.9 min.", "r²SCAN relaxation in a fixed cell, 3 runs (cell with vacuum): from 14 s (30 atoms, 9 k-points, 7 steps) to 74 s (50 atoms, 49 k-points, 9 steps) on 16 vCPUs (AMD EPYC), summing to 1.9 min.", "HSE06 single point with band energies (10 atoms, 4×4×4 k-mesh, bands at 3 k-points): 22 s on 16 vCPUs (AMD EPYC).", "r²SCAN single point with band energies (10 atoms, 4×4×4 k-mesh, bands at 1 k-point): 6 s on 4 vCPUs (AMD EPYC).", "HSE06 single point (30 atoms, 16 k-points, cell with vacuum): 64 s on 16 vCPUs (AMD EPYC).", "Together these used 20 vCPU-hours.", "These runs were for 9 cuts of its faces together."]}}